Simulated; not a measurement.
{"series": "on chlorinated α-Al₂O₃(0001), with 5.1 terminal Cl and 5.1 bridging OH per nm²: AlL₃ binds at O–H and loses L as HL", "what_changes": "the ligand L", "about": "These values are gathered from the members' own records, and the series may have further members that aren't given here. A pair of members is compared in the methods that have both. The methods disagree on it if two put it in opposite orders, each by more than any stated margin, and it's otherwise too close to tell if one is within that margin. Signs are counted likewise. A percentage is null where the mean size is within the margin. Agreement between methods doesn't show that they're right.", "quantities": [{"quantity": "the barrier from the lowest earlier minimum on the surface to the saddle, in eV", "methods_and_checks": ["Plane-wave PAW DFT on slabs in VASP 6.6.1, with no zero-point terms. A learned potential proposed the structures, r²SCAN+rVV10 converged them, and any other method is a single point on those. This sort of step missed our check against measurements. Against 4 measured apparent activation energies, of silanes with silica's OH and of water with Al–CH₃, with zero-point terms added, r²SCAN+rVV10 was off by 0.27 eV on average (31% of their mean size), and too low in 2. On the same structures the error was 0.26 eV (30%) in HSE06-D3(BJ), 0.28 eV (33%) in rev-vdW-DF2, 0.48 eV (56%) in RPBE. Of 5 differences over 0.3 eV between those cases, r²SCAN+rVV10 had the right sign in 3, and was off by 0.45 eV (55%) on average. One reference was measured in supercritical CO₂, and one is our slope through two measured rates. No barrier of a metal precursor, or on a nitride, was checked. As a rough test of energies, one molecule's ligand exchanges in r²SCAN+rVV10 released this share of a whole cycle's measured heat, which includes the film's condensation: 72% for Al₂O₃. These checks, and any counts of repeated searches, are from calculations in our DFT code, another code. On our DFT code's structures for 81 cases, VASP's barriers and energies differed from that code's by a mean 0.016 eV in r²SCAN+rVV10 (1.4% of their mean size), by 0.009 eV or less in HSE06-D3(BJ) and RPBE (under 1%), and by 0.031 eV in rev-vdW-DF2 (3%). In the 38 quickest of 64 cases that were repeated whole, r²SCAN+rVV10's values differed by a median 0.013 eV (1%). But three of those searches ended with another path or site, and had values up to fourfold, or 1.5 eV, apart. RPBE has no dispersion term, so can put a state that dispersion binds, as it does a large adsorbed molecule, far too high. The methods' agreement is therefore also counted without it."], "members": [{"member": "Cl (monomer)", "note": "Its own record lists a doubt.", "r²SCAN+rVV10": 1.71, "HSE06-D3(BJ)": 1.64, "rev-vdW-DF2": 1.61, "RPBE": 2.53}, {"member": "Me (monomer)", "r²SCAN+rVV10": 1.25, "HSE06-D3(BJ)": 1.26, "rev-vdW-DF2": 1.23, "RPBE": 2.36}], "agreement": {"margin": 0.03, "all methods but RPBE": {"on_each_member's_sign": {"agree": 2, "disagree": 0}, "on_each_pair's_order": {"agree": 1, "disagree": 0}}, "all methods": {"on_each_member's_sign": {"agree": 2, "disagree": 0}, "on_each_pair's_order": {"agree": 1, "disagree": 0}}, "HSE06-D3(BJ) against r²SCAN+rVV10": {"on_each_member's_sign": {"agree": 2, "disagree": 0}, "on_each_pair's_order": {"agree": 1, "disagree": 0}, "mean_difference": -0.03, "mean_absolute_difference_as_percent_of_the_mean_size": 2.7, "mean_absolute_difference_in_changes_between_members_as_percent_of_their_mean_size": 17.4}, "rev-vdW-DF2 against r²SCAN+rVV10": {"on_each_member's_sign": {"agree": 2, "disagree": 0}, "on_each_pair's_order": {"agree": 1, "disagree": 0}, "mean_difference": -0.06, "mean_absolute_difference_as_percent_of_the_mean_size": 4.1, "mean_absolute_difference_in_changes_between_members_as_percent_of_their_mean_size": 17.4}, "RPBE against r²SCAN+rVV10": {"on_each_member's_sign": {"agree": 2, "disagree": 0}, "on_each_pair's_order": {"agree": 1, "disagree": 0}, "mean_difference": 0.965, "mean_absolute_difference_as_percent_of_the_mean_size": 65.2, "mean_absolute_difference_in_changes_between_members_as_percent_of_their_mean_size": 63.0}}}, {"quantity": "the largest rise on the whole way from the reactants to the products, any desorption included, in eV", "methods_and_checks": ["Plane-wave PAW DFT on slabs in VASP 6.6.1, with no zero-point terms. A learned potential proposed the structures, r²SCAN+rVV10 converged them, and any other method is a single point on those. This sort of step missed our check against measurements. Against 4 measured apparent activation energies, of silanes with silica's OH and of water with Al–CH₃, with zero-point terms added, r²SCAN+rVV10 was off by 0.27 eV on average (31% of their mean size), and too low in 2. On the same structures the error was 0.26 eV (30%) in HSE06-D3(BJ), 0.28 eV (33%) in rev-vdW-DF2, 0.48 eV (56%) in RPBE. Of 5 differences over 0.3 eV between those cases, r²SCAN+rVV10 had the right sign in 3, and was off by 0.45 eV (55%) on average. One reference was measured in supercritical CO₂, and one is our slope through two measured rates. No barrier of a metal precursor, or on a nitride, was checked. As a rough test of energies, one molecule's ligand exchanges in r²SCAN+rVV10 released this share of a whole cycle's measured heat, which includes the film's condensation: 72% for Al₂O₃. These checks, and any counts of repeated searches, are from calculations in our DFT code, another code. On our DFT code's structures for 81 cases, VASP's barriers and energies differed from that code's by a mean 0.016 eV in r²SCAN+rVV10 (1.4% of their mean size), by 0.009 eV or less in HSE06-D3(BJ) and RPBE (under 1%), and by 0.031 eV in rev-vdW-DF2 (3%). In the 38 quickest of 64 cases that were repeated whole, r²SCAN+rVV10's values differed by a median 0.013 eV (1%). But three of those searches ended with another path or site, and had values up to fourfold, or 1.5 eV, apart. RPBE has no dispersion term, so can put a state that dispersion binds, as it does a large adsorbed molecule, far too high. The methods' agreement is therefore also counted without it."], "members": [{"member": "Cl (monomer)", "note": "Its own record lists a doubt.", "r²SCAN+rVV10": 1.71, "HSE06-D3(BJ)": 1.64, "rev-vdW-DF2": 1.61, "RPBE": 3.17}, {"member": "Me (monomer)", "r²SCAN+rVV10": 1.25, "HSE06-D3(BJ)": 1.26, "rev-vdW-DF2": 1.23, "RPBE": 2.9}], "agreement": {"margin": 0.03, "all methods but RPBE": {"on_each_member's_sign": {"agree": 2, "disagree": 0}, "on_each_pair's_order": {"agree": 1, "disagree": 0}}, "all methods": {"on_each_member's_sign": {"agree": 2, "disagree": 0}, "on_each_pair's_order": {"agree": 1, "disagree": 0}}, "HSE06-D3(BJ) against r²SCAN+rVV10": {"on_each_member's_sign": {"agree": 2, "disagree": 0}, "on_each_pair's_order": {"agree": 1, "disagree": 0}, "mean_difference": -0.03, "mean_absolute_difference_as_percent_of_the_mean_size": 2.7, "mean_absolute_difference_in_changes_between_members_as_percent_of_their_mean_size": 17.4}, "rev-vdW-DF2 against r²SCAN+rVV10": {"on_each_member's_sign": {"agree": 2, "disagree": 0}, "on_each_pair's_order": {"agree": 1, "disagree": 0}, "mean_difference": -0.06, "mean_absolute_difference_as_percent_of_the_mean_size": 4.1, "mean_absolute_difference_in_changes_between_members_as_percent_of_their_mean_size": 17.4}, "RPBE against r²SCAN+rVV10": {"on_each_member's_sign": {"agree": 2, "disagree": 0}, "on_each_pair's_order": {"agree": 1, "disagree": 0}, "mean_difference": 1.55, "mean_absolute_difference_as_percent_of_the_mean_size": 105.1, "mean_absolute_difference_in_changes_between_members_as_percent_of_their_mean_size": 41.3}}}, {"quantity": "the saddle's energy from the gas, in eV", "methods_and_checks": ["Plane-wave PAW DFT on slabs in VASP 6.6.1, with no zero-point terms. A learned potential proposed the structures, r²SCAN+rVV10 converged them, and any other method is a single point on those. This sort of step missed our check against measurements. Against 4 measured apparent activation energies, of silanes with silica's OH and of water with Al–CH₃, with zero-point terms added, r²SCAN+rVV10 was off by 0.27 eV on average (31% of their mean size), and too low in 2. On the same structures the error was 0.26 eV (30%) in HSE06-D3(BJ), 0.28 eV (33%) in rev-vdW-DF2, 0.48 eV (56%) in RPBE. Of 5 differences over 0.3 eV between those cases, r²SCAN+rVV10 had the right sign in 3, and was off by 0.45 eV (55%) on average. One reference was measured in supercritical CO₂, and one is our slope through two measured rates. No barrier of a metal precursor, or on a nitride, was checked. As a rough test of energies, one molecule's ligand exchanges in r²SCAN+rVV10 released this share of a whole cycle's measured heat, which includes the film's condensation: 72% for Al₂O₃. These checks, and any counts of repeated searches, are from calculations in our DFT code, another code. On our DFT code's structures for 81 cases, VASP's barriers and energies differed from that code's by a mean 0.016 eV in r²SCAN+rVV10 (1.4% of their mean size), by 0.009 eV or less in HSE06-D3(BJ) and RPBE (under 1%), and by 0.031 eV in rev-vdW-DF2 (3%). In the 38 quickest of 64 cases that were repeated whole, r²SCAN+rVV10's values differed by a median 0.013 eV (1%). But three of those searches ended with another path or site, and had values up to fourfold, or 1.5 eV, apart. RPBE has no dispersion term, so can put a state that dispersion binds, as it does a large adsorbed molecule, far too high. The methods' agreement is therefore also counted without it."], "members": [{"member": "Cl (monomer)", "note": "Its own record lists a doubt.", "r²SCAN+rVV10": 0.97, "HSE06-D3(BJ)": 0.79, "rev-vdW-DF2": 0.95, "RPBE": 3.17}, {"member": "Me (monomer)", "r²SCAN+rVV10": 0.71, "HSE06-D3(BJ)": 0.66, "rev-vdW-DF2": 0.75, "RPBE": 2.9}], "agreement": {"margin": 0.03, "all methods but RPBE": {"on_each_member's_sign": {"agree": 2, "disagree": 0}, "on_each_pair's_order": {"agree": 1, "disagree": 0}}, "all methods": {"on_each_member's_sign": {"agree": 2, "disagree": 0}, "on_each_pair's_order": {"agree": 1, "disagree": 0}}, "HSE06-D3(BJ) against r²SCAN+rVV10": {"on_each_member's_sign": {"agree": 2, "disagree": 0}, "on_each_pair's_order": {"agree": 1, "disagree": 0}, "mean_difference": -0.115, "mean_absolute_difference_as_percent_of_the_mean_size": 13.7, "mean_absolute_difference_in_changes_between_members_as_percent_of_their_mean_size": 50.0}, "rev-vdW-DF2 against r²SCAN+rVV10": {"on_each_member's_sign": {"agree": 2, "disagree": 0}, "on_each_pair's_order": {"agree": 1, "disagree": 0}, "mean_difference": 0.01, "mean_absolute_difference_as_percent_of_the_mean_size": 3.6, "mean_absolute_difference_in_changes_between_members_as_percent_of_their_mean_size": 23.1}, "RPBE against r²SCAN+rVV10": {"on_each_member's_sign": {"agree": 2, "disagree": 0}, "on_each_pair's_order": {"agree": 1, "disagree": 0}, "mean_difference": 2.2, "mean_absolute_difference_as_percent_of_the_mean_size": 261.3, "mean_absolute_difference_in_changes_between_members_as_percent_of_their_mean_size": 3.8}}}, {"quantity": "the adsorption energy, in eV", "methods_and_checks": ["Plane-wave PAW DFT on slabs in VASP 6.6.1, with no zero-point terms. A learned potential proposed the structures, r²SCAN+rVV10 converged them, and any other method is a single point on those. This sort of step missed our check against measurements. Against 4 measured apparent activation energies, of silanes with silica's OH and of water with Al–CH₃, with zero-point terms added, r²SCAN+rVV10 was off by 0.27 eV on average (31% of their mean size), and too low in 2. On the same structures the error was 0.26 eV (30%) in HSE06-D3(BJ), 0.28 eV (33%) in rev-vdW-DF2, 0.48 eV (56%) in RPBE. Of 5 differences over 0.3 eV between those cases, r²SCAN+rVV10 had the right sign in 3, and was off by 0.45 eV (55%) on average. One reference was measured in supercritical CO₂, and one is our slope through two measured rates. No barrier of a metal precursor, or on a nitride, was checked. As a rough test of energies, one molecule's ligand exchanges in r²SCAN+rVV10 released this share of a whole cycle's measured heat, which includes the film's condensation: 72% for Al₂O₃. These checks, and any counts of repeated searches, are from calculations in our DFT code, another code. On our DFT code's structures for 81 cases, VASP's barriers and energies differed from that code's by a mean 0.016 eV in r²SCAN+rVV10 (1.4% of their mean size), by 0.009 eV or less in HSE06-D3(BJ) and RPBE (under 1%), and by 0.031 eV in rev-vdW-DF2 (3%). In the 38 quickest of 64 cases that were repeated whole, r²SCAN+rVV10's values differed by a median 0.013 eV (1%). But three of those searches ended with another path or site, and had values up to fourfold, or 1.5 eV, apart. RPBE has no dispersion term, so can put a state that dispersion binds, as it does a large adsorbed molecule, far too high. The methods' agreement is therefore also counted without it."], "members": [{"member": "Cl (monomer)", "note": "Its own record lists a doubt.", "r²SCAN+rVV10": -0.75, "HSE06-D3(BJ)": -0.86, "rev-vdW-DF2": -0.66, "RPBE": 0.65}, {"member": "Me (monomer)", "r²SCAN+rVV10": -0.54, "HSE06-D3(BJ)": -0.6, "rev-vdW-DF2": -0.48, "RPBE": 0.55}], "agreement": {"margin": 0.03, "all methods but RPBE": {"on_each_member's_sign": {"agree": 2, "disagree": 0}, "on_each_pair's_order": {"agree": 1, "disagree": 0}}, "all methods": {"on_each_member's_sign": {"agree": 0, "disagree": 2}, "on_each_pair's_order": {"agree": 0, "disagree": 1}}, "HSE06-D3(BJ) against r²SCAN+rVV10": {"on_each_member's_sign": {"agree": 2, "disagree": 0}, "on_each_pair's_order": {"agree": 1, "disagree": 0}, "mean_difference": -0.085, "mean_absolute_difference_as_percent_of_the_mean_size": 13.2, "mean_absolute_difference_in_changes_between_members_as_percent_of_their_mean_size": 23.8}, "rev-vdW-DF2 against r²SCAN+rVV10": {"on_each_member's_sign": {"agree": 2, "disagree": 0}, "on_each_pair's_order": {"agree": 1, "disagree": 0}, "mean_difference": 0.075, "mean_absolute_difference_as_percent_of_the_mean_size": 11.6, "mean_absolute_difference_in_changes_between_members_as_percent_of_their_mean_size": 14.3}, "RPBE against r²SCAN+rVV10": {"on_each_member's_sign": {"agree": 0, "disagree": 2}, "on_each_pair's_order": {"agree": 0, "disagree": 1}, "mean_difference": 1.25, "mean_absolute_difference_as_percent_of_the_mean_size": 193.0, "mean_absolute_difference_in_changes_between_members_as_percent_of_their_mean_size": 147.6}}}, {"quantity": "the reaction energy, in eV", "methods_and_checks": ["Plane-wave PAW DFT on slabs in VASP 6.6.1, with no zero-point terms. A learned potential proposed the structures, r²SCAN+rVV10 converged them, and any other method is a single point on those. This sort of step missed our check against measurements. Against 4 measured apparent activation energies, of silanes with silica's OH and of water with Al–CH₃, with zero-point terms added, r²SCAN+rVV10 was off by 0.27 eV on average (31% of their mean size), and too low in 2. On the same structures the error was 0.26 eV (30%) in HSE06-D3(BJ), 0.28 eV (33%) in rev-vdW-DF2, 0.48 eV (56%) in RPBE. Of 5 differences over 0.3 eV between those cases, r²SCAN+rVV10 had the right sign in 3, and was off by 0.45 eV (55%) on average. One reference was measured in supercritical CO₂, and one is our slope through two measured rates. No barrier of a metal precursor, or on a nitride, was checked. As a rough test of energies, one molecule's ligand exchanges in r²SCAN+rVV10 released this share of a whole cycle's measured heat, which includes the film's condensation: 72% for Al₂O₃. These checks, and any counts of repeated searches, are from calculations in our DFT code, another code. On our DFT code's structures for 81 cases, VASP's barriers and energies differed from that code's by a mean 0.016 eV in r²SCAN+rVV10 (1.4% of their mean size), by 0.009 eV or less in HSE06-D3(BJ) and RPBE (under 1%), and by 0.031 eV in rev-vdW-DF2 (3%). In the 38 quickest of 64 cases that were repeated whole, r²SCAN+rVV10's values differed by a median 0.013 eV (1%). But three of those searches ended with another path or site, and had values up to fourfold, or 1.5 eV, apart. RPBE has no dispersion term, so can put a state that dispersion binds, as it does a large adsorbed molecule, far too high. The methods' agreement is therefore also counted without it."], "members": [{"member": "Cl (monomer)", "note": "Its own record lists a doubt.", "r²SCAN+rVV10": -0.18, "HSE06-D3(BJ)": -0.35, "rev-vdW-DF2": -0.23, "RPBE": 1.38}, {"member": "Me (monomer)", "r²SCAN+rVV10": -1.93, "HSE06-D3(BJ)": -1.97, "rev-vdW-DF2": -1.83, "RPBE": -0.32}], "agreement": {"margin": 0.03, "all methods but RPBE": {"on_each_member's_sign": {"agree": 2, "disagree": 0}, "on_each_pair's_order": {"agree": 1, "disagree": 0}}, "all methods": {"on_each_member's_sign": {"agree": 1, "disagree": 1}, "on_each_pair's_order": {"agree": 1, "disagree": 0}}, "HSE06-D3(BJ) against r²SCAN+rVV10": {"on_each_member's_sign": {"agree": 2, "disagree": 0}, "on_each_pair's_order": {"agree": 1, "disagree": 0}, "mean_difference": -0.105, "mean_absolute_difference_as_percent_of_the_mean_size": 10.0, "mean_absolute_difference_in_changes_between_members_as_percent_of_their_mean_size": 7.4}, "rev-vdW-DF2 against r²SCAN+rVV10": {"on_each_member's_sign": {"agree": 2, "disagree": 0}, "on_each_pair's_order": {"agree": 1, "disagree": 0}, "mean_difference": 0.025, "mean_absolute_difference_as_percent_of_the_mean_size": 7.1, "mean_absolute_difference_in_changes_between_members_as_percent_of_their_mean_size": 8.6}, "RPBE against r²SCAN+rVV10": {"on_each_member's_sign": {"agree": 1, "disagree": 1}, "on_each_pair's_order": {"agree": 1, "disagree": 0}, "mean_difference": 1.58, "mean_absolute_difference_as_percent_of_the_mean_size": 150.2, "mean_absolute_difference_in_changes_between_members_as_percent_of_their_mean_size": 2.9}}}]}